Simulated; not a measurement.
{"formula": "CsAlMo2O8", "space_group": "P-3m1", "property": "electric field gradients and quadrupole couplings", "method": {"name": "r²SCAN", "program": "dft", "known_error": "In our tests on 74 crystals, 83 quadrupole couplings of various elements lay typically 10% from the measured ones, and within 25% four times in five, though small ones can be far off."}, "notes": ["The gradients are for atoms at rest. Vzz is the tensor's principal value of largest size. A coupling is the size of eQVzz/h, for the isotope's tabulated quadrupole moment Q (Stone, IAEA, INDC(NDS)-0833, 2021). A site's number counts its element's sites in the structure's order.", "The remaining notes are on the crystal's structure and ground state.", "In a wide-gap oxide of Ti, V, Nb, Ta, Mo or W, the gap in r²SCAN is typically 0 to 15% below the measured edge of absorption, by our tests."], "values": {"sites": {"Cs": {"Vzz_1e21_V_per_m2": -1.96, "asymmetry": 0.0, "isotope": "133Cs", "quadrupole_coupling_size_MHz": 0.163, "highest_NQR_line_MHz": 0.035}, "Al": {"Vzz_1e21_V_per_m2": -0.02, "asymmetry": 0.0, "Vzz_axis": "along c", "isotope": "27Al", "quadrupole_coupling_size_MHz": 0.07, "highest_NQR_line_MHz": 0.021}, "Mo": {"Vzz_1e21_V_per_m2": 3.25, "asymmetry": 0.0, "isotope": "95Mo", "quadrupole_coupling_size_MHz": 1.73, "highest_NQR_line_MHz": 0.519}, "O1": {"Vzz_1e21_V_per_m2": 1.21, "asymmetry": 0.0, "isotope": "17O", "quadrupole_coupling_size_MHz": 0.752, "highest_NQR_line_MHz": 0.226}, "O2": {"Vzz_1e21_V_per_m2": 3.92, "asymmetry": 0.36, "isotope": "17O", "quadrupole_coupling_size_MHz": 2.43, "highest_NQR_line_MHz": 0.712}}}, "structure": {"cell": {"a": 5.579, "c": 8.07}, "sites": [["Cs", "1a", 0, 0, 0], ["Al", "1b", 0, 0, 0.5], ["Mo", "2d", "1/3", "2/3", 0.2957], ["O", "2d", "1/3", "2/3", 0.0821], ["O", "6i", 0.1584, 0.8416, 0.3629]], "relaxed_in": "r²SCAN", "starting_structure": "a measured one from the Crystallography Open Database"}, "ground_state": {"method": "r²SCAN", "program": "dft", "energy_above_hull_meV_per_atom": 0, "magnetic_order": "none"}, "notes_on_the_results": {"notes": ["By Löwdin's projections, Al's p orbital along the axis of Vzz holds 0.43 electrons, and the two across it 0.42 each on average. These counts move charge from anions to cations, so they compare only between sites with like neighbours, and to about 0.03 electron. In our tests an imbalance of under 0.2 electron followed the gradient poorly."]}, "run_times": {"this_property": ["r²SCAN single point with electric field gradients (12 atoms, 240 k-points): 9 s on 4 vCPUs (AMD EPYC).", "r²SCAN single point (12 atoms, 240 k-points): 18 s on 4 vCPUs (AMD EPYC).", "Together these used 1.8 vCPU-minutes."]}}